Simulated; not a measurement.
{"formula": "CaTiF6", "space_group": "Fm-3m", "property": "phonon spectrum", "method": {"name": "harmonic phonons by finite displacements in r²SCAN", "program": "Our DFT code for the forces and phonopy 4.13 for the interpolation, with our own scripts for the force constants and sums", "known_error": "In our tests of r²SCAN, 11 of 136 crystals with a measured structure had an imaginary mode, and in 7 crystals whose lowest mode was at 20i to 73i cm⁻¹, VASP's lay within 9 cm⁻¹ of it."}, "notes": ["The LO–TO splitting is from Born charges and ε∞ found by perturbation theory in our DFT code with r²SCAN.", "The optical frequencies at Γ are without the shift of the longitudinal modes.", "The zone's boundary is listed only where a wave doubles the cell.", "A negative frequency is an imaginary one.", "The remaining notes are on the crystal's structure and ground state.", "A measured crystal that otherwise matches it is reported with a distortion to a lower symmetry, which the calculated one lacks.", "The gap of a halide in r²SCAN is typically 25 to 35% too narrow, by our tests."], "caution": "Some of these results are doubtful; see the notes after them.", "values": {"has_imaginary_modes": null, "highest_frequency_cm-1": 703, "optical_frequencies_at_gamma_cm-1": [-15, -15, -15, 140, 140, 140, 199, 199, 199, 267, 267, 267, 333, 333, 333, 490, 490, 552, 552, 552, 654], "highest_longitudinal_frequency_at_gamma_cm-1": 703, "frequencies_at_zone_boundary_cm-1": {"X": [-15, 45, 45, 79, 86, 86, 145, 149, 149, 189, 191, 191, 248, 248, 271, 341, 341, 356, 490, 563, 563, 569, 586, 647], "L": [49, 58, 58, 106, 106, 131, 139, 156, 156, 229, 229, 240, 258, 258, 292, 296, 296, 312, 492, 492, 549, 549, 656, 699]}, "dispersion_cm-1": {"(ζ, 0, 0)": {"ζ = 0": [-15, -15, -15, 0, 0, 0, 140, 140, 140, 199, 199, 261, 267, 267, 267, 333, 333, 339, 490, 490, 552, 552, 654, 703], "ζ = 1/4*": [-15, 18, 18, 26, 26, 79, 141, 142, 142, 199, 199, 264, 264, 267, 268, 318, 335, 335, 490, 493, 554, 554, 654, 697], "ζ = 1/2": [-15, 34, 34, 56, 56, 126, 143, 145, 145, 196, 196, 245, 257, 257, 269, 313, 338, 338, 490, 503, 557, 557, 653, 673], "ζ = 3/4*": [-15, 44, 44, 77, 77, 117, 144, 148, 148, 192, 192, 198, 251, 251, 270, 340, 340, 344, 489, 530, 561, 561, 630, 649], "ζ = 1": [-15, 45, 45, 79, 86, 86, 145, 149, 149, 189, 191, 191, 248, 248, 271, 341, 341, 356, 490, 563, 563, 569, 586, 647]}, "(ζ, ζ, 0)": {"ζ = 0": [-15, -15, -15, 0, 0, 0, 140, 140, 140, 199, 199, 261, 267, 267, 267, 333, 333, 339, 490, 490, 552, 552, 654, 703], "ζ = 1/4*": [22, 27, 29, 36, 74, 86, 139, 143, 146, 199, 211, 255, 264, 265, 274, 317, 322, 336, 491, 492, 549, 556, 655, 698], "ζ = 1/2": [51, 53, 55, 60, 107, 129, 139, 147, 155, 193, 231, 241, 257, 259, 271, 296, 311, 344, 492, 498, 549, 565, 653, 679], "ζ = 3/4*": [36, 71, 75, 80, 86, 99, 146, 147, 152, 190, 202, 213, 251, 252, 264, 325, 333, 353, 491, 519, 557, 578, 631, 650], "ζ = 1": [-15, 45, 45, 79, 86, 86, 145, 149, 149, 189, 191, 191, 248, 248, 271, 341, 341, 356, 490, 563, 563, 569, 586, 647]}, "(ζ, ζ, ζ)": {"ζ = 0": [-15, -15, -15, 0, 0, 0, 140, 140, 140, 199, 199, 261, 267, 267, 267, 333, 333, 339, 490, 490, 552, 552, 654, 703], "ζ = 1/8*": [10, 16, 16, 41, 41, 49, 139, 142, 142, 202, 202, 258, 265, 265, 270, 329, 329, 336, 490, 490, 551, 551, 655, 702], "ζ = 1/4": [31, 39, 39, 76, 76, 92, 136, 147, 147, 211, 211, 253, 262, 262, 277, 318, 318, 328, 491, 491, 550, 550, 655, 701], "ζ = 3/8*": [44, 53, 53, 98, 98, 125, 133, 153, 153, 223, 223, 245, 258, 258, 286, 304, 304, 318, 492, 492, 549, 549, 656, 700], "ζ = 1/2": [49, 58, 58, 106, 106, 131, 139, 156, 156, 229, 229, 240, 258, 258, 292, 296, 296, 312, 492, 492, 549, 549, 656, 699]}}, "density_of_states": {"bin_width_cm-1": 40, "percent_of_modes": [3, 13, 7, 14, 4, 7, 14, 4, 8, 0, 0, 0, 8, 6, 3, 1, 6, 2], "percent_imaginary": 0.3}, "mean_frequency_cm-1": null, "zero_point_energy_meV_per_atom": null, "vibrational_entropy_J_per_K_mol_atoms": null, "isochoric_heat_capacity_J_per_K_mol_atoms": null}, "structure": {"cell": {"a": 8.241}, "sites": [["Ca", "4a", 0, 0, 0], ["Ti", "4b", 0.5, 0.5, 0.5], ["F", "24e", 0.2731, 0, 0]], "relaxed_in": "r²SCAN", "starting_structure": "a measured one from the Crystallography Open Database"}, "ground_state": {"method": "r²SCAN", "program": "our DFT code", "energy_above_hull_meV_per_atom": 0, "magnetic_order": "none"}, "notes_on_the_results": {"notes": ["The force constants are from frozen waves at 8 distinct wavevectors, on a superlattice that is at least 23 Å across. One more wave was calculated, where the interpolation was imaginary. One further wave was calculated apart, and the interpolation doesn't use it.", "It isn't settled whether any mode is imaginary. The lowest calculated mode is 15i cm⁻¹ at Γ. That mode's stiffness is within the calculation's noise of zero. It has 100% of its kinetic energy on F. F moves furthest.", "The sums over the modes don't count as values, since they need every mode to be real, which is in doubt. With every imaginary mode, which is 0.3% of all, taken as a real one of the same size, the sums over the zone give a mean frequency of 279 cm⁻¹, a zero-point energy of 51.9 meV per atom, and at 298 K an entropy of 27.3 and a heat capacity of 20.7 J/(K·mol of atoms). The lowest gap in the spectrum runs from 156 to 189 cm⁻¹.", "The dispersion's lines are in the reciprocal axes of the conventional cell, and run from Γ up to the wave that doubles the primitive cell. A point with * is interpolated, which is least sure for the lowest branches, and can make a real mode imaginary. At ζ = 0 the longitudinal modes have their shift for that direction. Here the interpolation may well make the lowest modes too soft.", "The remaining notes are on the crystal's structure and ground state.", "The crystal's relaxation began in space group R-3m with 8 atoms in the primitive cell, and ended within 0.03 Å of the higher symmetry of space group Fm-3m."]}, "run_times": {"this_property": ["Our DFT code, r²SCAN single point, 20 runs: from 5 s (8 atoms, 4×4×4 k-mesh) to 26 s (24 atoms, 25 k-points) on 4 vCPUs (AMD EPYC), summing to 4.9 min.", "Our DFT code, r²SCAN single point, 23 runs: from 9 s (32 atoms, 16 k-points) to 23 s (40 atoms, 25 k-points) on 16 vCPUs (AMD EPYC), summing to 4.5 min.", "Our DFT code, r²SCAN DFPT permittivity and Born charges with their ground state (8 atoms, 4×4×4 k-mesh): 44 s on 4 vCPUs (AMD EPYC).", "phonopy, phonon spectrum and thermal properties from given force constants (8 atoms): 4 s on 4 vCPUs (Intel Xeon).", "phonopy, phonon density of states from given force constants (8 atoms): 5 s on 4 vCPUs (Intel Xeon).", "phonopy, phonon dispersion from given force constants (8 atoms): 2 s on 4 vCPUs (Intel Xeon).", "Together these used 95 vCPU-minutes."]}}